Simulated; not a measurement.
{"material": "HfO2 with Sn on 6.25% of the cation sites, as a (111) film at -2% biaxial strain", "series": ["HfO2 with 2 X on cation sites, in a cell of 32 formula units, as a (111) film at -2% strain: the element X changes", "Fluorite oxides with 2 Sn on cation sites, in a cell of 32 formula units, as a (111) film at -2% strain: the host changes", "HfO2 with 2 Sn on cation sites, in a cell of 32 formula units, as a (111) film: the strain changes"], "method": "Plane-wave PAW DFT in our DFT code, with static nuclei, in a neutral periodic cell of 32 formula units, Hf30Sn2O64. Structures were searched with the learned potential PET-MAD, which also proposed the steps, and relaxed on r²SCAN+rVV10's forces at the k-point (¼, ¼, ¼). Values in r²SCAN, PBEsol and LDA are each relaxed again in that functional, on its own lattice, and HSE06's are single points on the r²SCAN+rVV10 structures. Energies, gaps and charges are taken on four k-points that include Γ, after a search for lower electronic states, which also tries spin in the main method, and in the others if the gap is narrow. A gap is between the last filled and the first empty level there, a defect's included. The smooth cutoff is centred at 570 eV, or 510 eV in HSE06. The film is a bulk cell with no surfaces, whose plane is held at this strain from the same composition's stress-free polar phase (positive is tensile). It can stretch and shear out of that plane. The polar phase's long axis is a, its polar and spacer layers alternate along b, and its polar axis is c. Space groups are those of the pure oxides. The starting state was tested for a plateau by relaxing its atoms further, towards 0.001 eV/Å, and then its cell if they moved, and any fall of over 0.5 meV per formula unit was kept. The reversed states and any minimum on a route weren't tested so. The cations are in one fixed quasi-random arrangement. Coordinations are Hoppe's effective ones, with their weighted bond lengths. The dopants' and vacancies' sites aren't searched again in the reversed state, so it can differ in energy. Uniform reversal is a climbing elastic band on which the rows of anions along c are held in step, as is the ions' net shift along a and b. The atoms are otherwise free. A barrier is its top over the starting state. That top wasn't tested for a second unstable direction, so a lower way may lie beside it. The polarisation is half the charge that a reversal moves along c, by Berry phases. Those phases, and the images' and the reversed state's energies, are at (¼, ¼, ¼). The steepest slope is the field along c at which the band's own path would run downhill throughout. Nothing is relaxed in a field, so it only estimates the intrinsic coercive field. Real films switch by nuclei and moving walls, at lower fields. The free path holds no atoms, and its barrier depends on the cell's size. It was searched with PET-MAD, on which its way between the saddles rests. The other methods have only the saddle that is highest in the main one.", "known_errors": ["The checks against measurements give mean differences, for r²SCAN+rVV10 unless another method is named. Our marks were set beforehand. A value's is in brackets, and changes between compositions or stresses have to be within 50% of their size, with 80% going the right way.", "The polarisation by the tetragonal route, against spontaneous ones inferred from Y-doped HfO2 films: 12% off on 3 values (mark 20%). This met our marks.", "That polarisation, against √3 times the remanent one of (111) HfO2 films with Ce, Y or Zr: 2.1 times as large on 5 values (mark 20%); the changes are 46% off; 2 of 2 go the right way. This missed our marks. A remanent value counts only the part of a film that is polar and switches.", "The steepest slope of a uniform reversal's energy against its polarisation, on the route where it's least, against the coercive fields along c of (111) HfO2 films with Ce, Y or Zr: 7.7 times as large on 5 values (mark 50%). This missed our marks. Films switch by nuclei and moving walls.", "Barriers have no measured values. Other dopants weren't checked, nor the effects of vacancies or strain.", "VASP's r²SCAN+rVV10 differs by 4% on 22 barriers (of 74 meV per formula unit on average).", "In undoped crystals, on 24 barriers (of 106 meV per formula unit on average), the differences from the RPA are 5% for r²SCAN+rVV10, 7% for r²SCAN, 5% for PBEsol, 9% for LDA and 12% for HSE06.", "The free path is searched twice, the second time harder, and the lower sound one is kept. ", "Our DFT code warns that the Berry phases' mesh is coarse, but 2×2×4 k-points changed 15 polarisations by 0.3% at most.", "Another quasi-random arrangement of the dopants changed 48 uniform barriers by 11% on average, and 37 meV per formula unit at most."], "doubts": ["Some of these results are doubtful; see the notes after them."], "starting_state": {"r²SCAN+rVV10": {"a_b_c_A": [5.187, 4.977, 5.01], "angles_deg": [88.5, 88.6, 88.7], "volume_per_cation_site_A3": 32.31, "by_element": {"Sn": {"coordination": 6.7, "bond_A": 2.108, "bader_charge_e": 2.62}, "Hf": {"coordination": 6.8, "bond_A": 2.117, "bader_charge_e": 2.73}, "O": {"coordination": 3.4, "bond_A": 2.115, "bader_charge_e": -1.36}}, "mean_anion_shifts_from_fluorite_A": {"tetragonal_along_a": 0.348, "polar_along_c": 0.297, "antipolar_along_c": 0.299}, "mean_stress_in_the_plane_GPa": -9.1}, "gap_eV": {"r²SCAN+rVV10": 4.6, "HSE06": 5.72}}, "uniform_reversal": {"by the tetragonal structure": {"motion": "The threefold oxygens go back through their fluorite sites, and the same layers end polar.", "barrier_meV_per_formula_unit": {"r²SCAN+rVV10": 65.8, "r²SCAN": 55.2, "PBEsol": 58.6, "LDA": 63.6, "HSE06": 46.5}, "polarisation_uC_per_cm2": {"r²SCAN+rVV10": 57.0, "r²SCAN": 54.7, "PBEsol": 57.0, "LDA": 59.6}, "steepest_slope_as_a_field_there_and_back_MV_per_cm": {"r²SCAN+rVV10": [14.3, 13.6], "r²SCAN": [12.0, 12.0], "PBEsol": [13.8, 13.0], "LDA": [15.9, 14.4]}, "reversed_state's_energy_meV_per_formula_unit": {"r²SCAN+rVV10": -2.8, "r²SCAN": -3.2, "PBEsol": -2.8, "LDA": -2.6}, "r²SCAN+rVV10": {"band": "It began as a straight one by the undistorted tetragonal structure, since a band by way of the relaxed tetragonal minimum was higher.", "polarisation_normal_to_the_film_uC_per_cm2": 34.0, "anions'_mean_travel_against_the_cations_A": 0.59, "effective_charge_of_an_anion_over_that_travel_e": -1.95, "images": {"charge_switched_uC_per_cm2": [0.0, 7.4, 15.8, 25.9, 37.1, 48.5, 53.4, 60.7, 77.5, 88.1, 98.0, 106.5, 114.0], "energy_meV_per_formula_unit": [0.0, 9.5, 32.7, 57.2, 66.1, 61.4, 57.8, 51.8, 57.0, 50.2, 28.4, 6.1, -2.8], "largest_force_left_eV_per_A": 0.08}}, "top": {"r²SCAN+rVV10": {"a_b_c_A": [5.251, 5.024, 5.049], "angles_deg": [87.6, 87.5, 87.5], "volume_per_cation_site_A3": 33.21, "by_element": {"Sn": {"coordination": 5.6, "bond_A": 2.067, "bader_charge_e": 2.6}, "Hf": {"coordination": 6.2, "bond_A": 2.108, "bader_charge_e": 2.73}, "O": {"coordination": 3.1, "bond_A": 2.107, "bader_charge_e": -1.36}}, "mean_anion_shifts_from_fluorite_A": {"tetragonal_along_a": 0.325, "polar_along_c": 0.103, "antipolar_along_c": 0.107}, "mean_stress_in_the_plane_GPa": -4.4}, "gap_eV": {"r²SCAN+rVV10": 4.62, "HSE06": 5.72}}}, "with the layers changing roles": {"motion": "The spacer layers turn polar as the polar ones turn into spacers. Halfway is the Pbcn structure, or the tetragonal one where the antipolar shift vanishes.", "barrier_meV_per_formula_unit": {"r²SCAN+rVV10": 69.4, "r²SCAN": 53.8, "HSE06": 40.5}, "HSE06_along_the_band": {"about": "The r²SCAN+rVV10 top is image 5, where the start is 0. HSE06 was run on each inner image whose r²SCAN+rVV10 energy over the start is positive and exceeds 80% of HSE06's at that top, and its highest counts as its top. Its own path wasn't relaxed.", "energy_by_image_meV_per_formula_unit": {"3": 40.0, "4": 39.0, "5": 37.7, "6": 37.5, "7": 37.7, "8": 38.6, "9": 40.5, "10": 27.7}}, "another_way": "In r²SCAN+rVV10 this band keeps an antipolar shift halfway, as the Pbcn structure does. A second band to the same state, begun by the tetragonal structure, has a barrier of 66.0 meV per formula unit. So this route's other values aren't for the lowest way to that state.", "polarisation_uC_per_cm2": {"r²SCAN+rVV10": 57.3, "r²SCAN": 55.2, "PBEsol": 57.4, "LDA": 59.9}, "steepest_slope_as_a_field_there_and_back_MV_per_cm": {"r²SCAN+rVV10": [13.1, 13.1], "r²SCAN": [11.1, 11.1]}, "reversed_state's_energy_meV_per_formula_unit": {"r²SCAN+rVV10": 0.0, "r²SCAN": 0.0, "PBEsol": 0.0, "LDA": 0.0}, "no_field": "In PBEsol and LDA the band takes another way, or is too irregular for one.", "antipolar_shift_near_halfway_A": {"r²SCAN+rVV10": 0.18, "r²SCAN": 0.21, "PBEsol": 0.08, "LDA": 0.01}, "r²SCAN+rVV10": {"polarisation_normal_to_the_film_uC_per_cm2": 34.2, "anions'_mean_travel_against_the_cations_A": 0.593, "effective_charge_of_an_anion_over_that_travel_e": -1.95, "images": {"charge_switched_uC_per_cm2": [0.0, 10.2, 21.6, 34.5, 50.8, 52.3, 57.6, 62.2, 62.1, 79.2, 92.8, 104.4, 114.6], "energy_meV_per_formula_unit": [0.0, 16.0, 45.3, 65.3, 69.5, 69.8, 69.5, 69.8, 69.4, 66.1, 45.7, 16.3, 0.0], "largest_force_left_eV_per_A": 0.04}}, "top": {"r²SCAN+rVV10": {"a_b_c_A": [5.367, 4.98, 5.093], "angles_deg": [87.6, 85.8, 86.6], "volume_per_cation_site_A3": 33.86, "by_element": {"Sn": {"coordination": 5.5, "bond_A": 2.057, "bader_charge_e": 2.6}, "Hf": {"coordination": 6.0, "bond_A": 2.095, "bader_charge_e": 2.73}, "O": {"coordination": 3.0, "bond_A": 2.097, "bader_charge_e": -1.36}}, "mean_anion_shifts_from_fluorite_A": {"tetragonal_along_a": 0.382, "polar_along_c": 0.027, "antipolar_along_c": 0.187}, "mean_stress_in_the_plane_GPa": -4.7}, "gap_eV": {"r²SCAN+rVV10": 4.73, "HSE06": 5.84}}}, "across the cation planes": {"motion": "The threefold oxygens go on through a plane of cations, by the Pbcm structure. That moves charge the opposite way to the other two routes.", "barrier_meV_per_formula_unit": {"r²SCAN+rVV10": 148.3, "r²SCAN": 161.0, "PBEsol": 146.2, "LDA": 140.7, "HSE06": 174.2}, "polarisation_uC_per_cm2": {"r²SCAN+rVV10": 67.3, "r²SCAN": 68.9, "PBEsol": 67.2, "LDA": 66.8}, "steepest_slope_as_a_field_there_and_back_MV_per_cm": {"r²SCAN+rVV10": [16.3, 16.2], "r²SCAN": [19.2, 18.3], "PBEsol": [19.7, 18.4], "LDA": [19.8, 18.4]}, "reversed_state's_energy_meV_per_formula_unit": {"r²SCAN+rVV10": -3.4, "r²SCAN": -3.8, "PBEsol": -3.3, "LDA": -3.1}, "r²SCAN+rVV10": {"polarisation_normal_to_the_film_uC_per_cm2": 40.1, "anions'_mean_travel_against_the_cations_A": 0.663, "effective_charge_of_an_anion_over_that_travel_e": -2.05, "images": {"charge_switched_uC_per_cm2": [0.0, 7.5, 18.4, 32.9, 49.4, 66.7, 84.9, 101.7, 116.2, 127.0, 134.6], "energy_meV_per_formula_unit": [0.0, 9.3, 40.0, 87.0, 130.5, 148.4, 128.8, 83.1, 36.0, 5.8, -3.4], "largest_force_left_eV_per_A": 0.05}}, "top": {"r²SCAN+rVV10": {"a_b_c_A": [5.208, 4.953, 4.934], "angles_deg": [89.7, 89.2, 88.7], "volume_per_cation_site_A3": 31.81, "by_element": {"Sn": {"coordination": 5.9, "bond_A": 2.069, "bader_charge_e": 2.6}, "Hf": {"coordination": 6.1, "bond_A": 2.104, "bader_charge_e": 2.72}, "O": {"coordination": 3.1, "bond_A": 2.089, "bader_charge_e": -1.35}}, "mean_anion_shifts_from_fluorite_A": {"tetragonal_along_a": 0.372, "polar_along_c": 0.616, "antipolar_along_c": 0.616}, "mean_stress_in_the_plane_GPa": -6.0}, "gap_eV": {"r²SCAN+rVV10": 4.63, "HSE06": 5.63}}}}, "easiest_uniform_route": {"r²SCAN+rVV10": "by the tetragonal structure or with the layers changing roles (within 2 meV)", "note": "r²SCAN+rVV10 counts the second band with the layers changing roles. The other methods have only the first bands."}, "lowest_free_path_found": {"search": "PET-MAD relaxed 14 paths, towards 3 reversed states. The one that was kept, by its r²SCAN+rVV10 top, began as the route across the cation planes, taken by single rows of oxygen. It has 7 high summits in PET-MAD, of which r²SCAN+rVV10 refined 1. No path began from the second, lower band with the layers changing roles, which might have led to a lower one.", "barrier_meV_per_formula_unit": {"r²SCAN+rVV10": 28.1, "r²SCAN": 28.6, "PBEsol": 26.1, "LDA": 28.3, "HSE06": 27.4}, "PET-MAD": {"deepest_well_on_the_way_under_both_polar_states_meV_per_formula_unit": 19}, "r²SCAN+rVV10": {"barrier_eV_per_cell": 0.9, "barrier_over_the_lowest_uniform_one": 0.43, "rows_of_oxygen_at_the_top": {"under a fifth of the way": 4, "on their way": 4, "over four fifths of the way": 0}}, "top": {"r²SCAN+rVV10": {"a_b_c_A": [5.156, 5.007, 5.054], "angles_deg": [87.7, 88.5, 88.7], "volume_per_cation_site_A3": 32.58, "by_element": {"Sn": {"coordination": 6.7, "bond_A": 2.11, "bader_charge_e": 2.61}, "Hf": {"coordination": 6.7, "bond_A": 2.118, "bader_charge_e": 2.72}, "O": {"coordination": 3.4, "bond_A": 2.115, "bader_charge_e": -1.36}}, "mean_anion_shifts_from_fluorite_A": {"tetragonal_along_a": 0.337, "polar_along_c": 0.418, "antipolar_along_c": 0.424}, "mean_stress_in_the_plane_GPa": -5.9}, "gap_eV": {"r²SCAN+rVV10": 4.6, "HSE06": 5.71}}}, "changes": {"from": "HfO2 with Sn on 6.25% of the cation sites, as a (111) film at 0% biaxial strain", "the barrier to uniform reversal by the tetragonal structure, in meV per formula unit": {"r²SCAN+rVV10": -16.7, "r²SCAN": -23.8, "PBEsol": -17.2, "LDA": -13.2, "HSE06": -27.0, "methods_agree_on_the_sign": "yes"}, "the barrier to uniform reversal with the layers changing roles, in meV per formula unit": {"r²SCAN+rVV10": -5.6, "r²SCAN": 4.0, "HSE06": 0.4, "methods_agree_on_the_sign": "no among these, but there is no value in PBEsol and LDA"}, "the barrier to uniform reversal across the cation planes, in meV per formula unit": {"r²SCAN+rVV10": -21.3, "r²SCAN": -22.4, "PBEsol": -25.2, "LDA": -28.4, "HSE06": -23.4, "methods_agree_on_the_sign": "yes"}, "the barrier on the lowest free path found, in meV per formula unit": {"PBEsol": -25.6, "LDA": -26.5, "methods_agree_on_the_sign": "yes"}, "the polarisation that reverses by the tetragonal structure, in μC/cm²": {"r²SCAN+rVV10": 4.5, "r²SCAN": 4.5, "PBEsol": 4.1, "LDA": 4.0, "methods_agree_on_the_sign": "yes"}, "the polarisation that reverses across the cation planes, in μC/cm²": {"r²SCAN+rVV10": -2.3, "r²SCAN": -2.3, "PBEsol": -2.0, "LDA": -1.8, "methods_agree_on_the_sign": "yes"}}, "r²SCAN+rVV10_structure_at_the_top_by_the_tetragonal_structure": {"cell_A": [[10.498, 0.213, 0.204], [0.238, 10.044, 0.204], [0.238, 0.213, 10.093]], "fractional_positions": {"Sn": "0.0182 0.9984 0.0126; 0.2461 0.5090 0.2688", "Hf": "0.9992 0.9970 0.5071; 0.9879 0.2363 0.2575; 0.9891 0.2506 0.7567; 0.0132 0.5000 0.0094; 0.9997 0.4975 0.5088; 0.9846 0.7363 0.2581; 0.9916 0.7522 0.7566; 0.2483 0.0064 0.2704; 0.2403 0.0130 0.7582; 0.2552 0.2519 0.0206; 0.2665 0.2524 0.5144; 0.2403 0.5123 0.7585; 0.2576 0.7498 0.0184; 0.2646 0.7523 0.5149; 0.4995 0.9963 0.0078; 0.5103 0.9945 0.5115; 0.4927 0.2426 0.2558; 0.4883 0.2389 0.7584; 0.5007 0.4965 0.0075; 0.5104 0.4932 0.5121; 0.4916 0.7429 0.2551; 0.4891 0.7384 0.7581; 0.7415 0.0068 0.2635; 0.7505 0.0118 0.7733; 0.7577 0.2560 0.0198; 0.7581 0.2508 0.5230; 0.7409 0.5088 0.2629; 0.7515 0.5108 0.7728; 0.7579 0.7551 0.0190; 0.7570 0.7514 0.5237", "O": "0.1469 0.1189 0.1367; 0.1010 0.1294 0.3870; 0.1464 0.1516 0.6410; 0.0966 0.1394 0.8897; 0.0898 0.3687 0.1489; 0.1662 0.3916 0.4117; 0.0866 0.4056 0.6674; 0.1682 0.3947 0.9090; 0.1459 0.6178 0.1346; 0.0991 0.6309 0.3865; 0.1454 0.6497 0.6395; 0.1004 0.6404 0.8882; 0.0904 0.8699 0.1517; 0.1623 0.8887 0.4120; 0.0874 0.9056 0.6651; 0.1687 0.8936 0.9080; 0.3959 0.1218 0.1374; 0.3526 0.1181 0.3879; 0.3966 0.1157 0.6376; 0.3456 0.1152 0.8896; 0.3388 0.3688 0.1589; 0.4214 0.3577 0.4090; 0.3405 0.3661 0.6561; 0.4164 0.3535 0.9112; 0.3972 0.6215 0.1363; 0.3514 0.6163 0.3872; 0.3968 0.6163 0.6370; 0.3488 0.6137 0.8889; 0.3381 0.8649 0.1575; 0.4151 0.8620 0.4065; 0.3396 0.8645 0.6582; 0.4170 0.8528 0.9115; 0.6456 0.1376 0.1384; 0.5998 0.1306 0.3870; 0.6468 0.1208 0.6367; 0.5972 0.1294 0.8874; 0.5893 0.3925 0.1606; 0.6682 0.3893 0.4100; 0.5942 0.3726 0.6548; 0.6616 0.3909 0.9099; 0.6441 0.6382 0.1378; 0.5981 0.6308 0.3870; 0.6474 0.6206 0.6373; 0.6009 0.6307 0.8875; 0.5869 0.8941 0.1617; 0.6648 0.8880 0.4095; 0.5936 0.8723 0.6534; 0.6617 0.8906 0.9103; 0.8973 0.1068 0.1353; 0.8478 0.1148 0.3902; 0.8988 0.1239 0.6382; 0.8445 0.1394 0.8817; 0.8366 0.3554 0.1654; 0.9202 0.3535 0.4109; 0.8416 0.3719 0.6535; 0.9106 0.3778 0.9042; 0.8946 0.6096 0.1377; 0.8469 0.6146 0.3906; 0.8989 0.6258 0.6378; 0.8517 0.6347 0.8848; 0.8329 0.8538 0.1656; 0.9154 0.8562 0.4080; 0.8417 0.8715 0.6541; 0.9112 0.8808 0.9058"}}, "notes_on_the_results": {"doubts": ["In r²SCAN the band by the tetragonal structure turns sharply at its highest image, which thus wasn't climbing when the band ended. So that barrier is only that image's height, and may be no saddle's.", "In PBEsol the band with the layers changing roles settled on another way than in r²SCAN+rVV10, so its top (60.5 meV per formula unit) isn't counted as this route's barrier.", "In LDA the band with the layers changing roles settled on another way than in r²SCAN+rVV10, so its top (63.8 meV per formula unit) isn't counted as this route's barrier."]}, "run_times": ["tighter r²SCAN+rVV10 relaxations of the phases in our DFT code, 6 runs (96 atoms): 61 to 194 s each on 8 vCPUs (AMD EPYC 9755, Intel Xeon).", "one route's r²SCAN+rVV10 relaxations and elastic bands in our DFT code, with starts and steps from PET-MAD, 5 runs (96 atoms): 826 to 1,768 s each on 8 vCPUs (AMD EPYC 9755).", "a search for paths with PET-MAD, and its r²SCAN+rVV10 saddles in our DFT code, 2 runs (96 atoms): 1,765 to 1,884 s each on 16 vCPUs (AMD EPYC 9755, Intel Xeon 6975P-C).", "r²SCAN+rVV10 single points in our DFT code, with a search for lower electronic states and Bader charges (96 atoms): 2,458 s on 8 vCPUs (AMD EPYC 9755).", "the phases, bands and saddle relaxed again in r²SCAN, in our DFT code, with steps from PET-MAD (96 atoms): 3,770 s on 8 vCPUs (AMD EPYC 9755).", "tighter r²SCAN relaxations of the phases in our DFT code (96 atoms): 377 s on 8 vCPUs (AMD EPYC 9755).", "r²SCAN single points in our DFT code, with a search for lower electronic states (96 atoms): 992 s on 8 vCPUs (AMD EPYC 9755).", "the phases, bands and saddle relaxed again in PBEsol, in our DFT code, with steps from PET-MAD (96 atoms): 3,684 s on 8 vCPUs (AMD EPYC 9755).", "tighter PBEsol relaxations of the phases in our DFT code (96 atoms): 254 s on 8 vCPUs (AMD EPYC 9755).", "PBEsol single points in our DFT code, with a search for lower electronic states (96 atoms): 263 s on 8 vCPUs (AMD EPYC 9755).", "the phases, bands and saddle relaxed again in LDA, in our DFT code, with steps from PET-MAD (96 atoms): 2,799 s on 8 vCPUs (AMD EPYC 9755).", "tighter LDA relaxations of the phases in our DFT code (96 atoms): 233 s on 8 vCPUs (AMD EPYC 9755).", "LDA single points in our DFT code, with a search for lower electronic states (96 atoms): 235 s on 8 vCPUs (AMD EPYC 9755).", "HSE06 single points in our DFT code, with a search for lower electronic states, 2 runs (96 atoms): 78 to 86 s each on one H100.", "r²SCAN+rVV10 single points in our DFT code, with a search for lower electronic states and Berry phases (96 atoms): 2,883 s on 8 vCPUs (AMD EPYC 9755).", "r²SCAN single points in our DFT code, with a search for lower electronic states and Berry phases (96 atoms): 3,136 s on 8 vCPUs (AMD EPYC 9755).", "PBEsol single points in our DFT code, with a search for lower electronic states and Berry phases (96 atoms): 769 s on 8 vCPUs (AMD EPYC 9755).", "LDA single points in our DFT code, with a search for lower electronic states and Berry phases (96 atoms): 737 s on 8 vCPUs (AMD EPYC 9755).", "r²SCAN+rVV10 single points in our DFT code, with a search for lower electronic states (96 atoms): 264 s on 8 vCPUs (AMD EPYC 9755)."]}